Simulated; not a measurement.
{"formula": "TlZnSbCl6", "space_group": "P312", "property": "orbital make-up of the electronic states", "method": {"name": "r²SCAN+rVV10, with Löwdin's projections of the states", "program": "our DFT code", "known_error": "In our tests on 61 crystals, our DFT code and VASP agreed within 0.05 eV on a centre and 1 point on a share nine times in ten, but another choice of orbitals often changes a share by 10 to 60% of itself, and typically moves a centre by 0.1 eV, or by 0.3 for an early metal's d and 0.7 for a metal's p."}, "notes": ["Our DFT code projects the states on free atoms' orbitals, made orthogonal by Löwdin's method, and our own script averages over energy, so counts and shares are approximate.", "A shell's centre is the mean energy of the middle 80% of its filled states, over all its element's atoms, and its marks are the means around their 10% and 90% points. Its count includes its share of the bonds, so a formally empty shell has one too.", "In our tests against measurement (in arXiv:1505.05245 and arXiv:2007.11150), r²SCAN put the d states of Zn and Cd 1.6 to 3.2 eV too high.", "Energies are from the valence-band top, and states are counted down to −17 eV. A shell may have gaps between its marks, so its centre is a mean and needn't be a level. Weight in a distant band can pull a mark far out, and the centre too.", "The shares of the highest filled and the lowest empty state are means over any states that are degenerate with them. Those within 0.3 eV can differ, since a flatter band nearby can outweigh that state.", "The rest of the states lies in shells that aren't named, such as most elements' outer s, or in no orbital, as between the atoms. Most metals' empty p shells aren't projected on, so their neighbours' counts and shares take in part of that weight.", "These states are calculated without spin–orbit coupling, which would split Sb 5p and Tl 6p.", "The remaining notes are on the crystal's structure and ground state.", "Without spin–orbit coupling, the gap in r²SCAN+rVV10 of a halide of Tl or Pb is typically about 10% too narrow.", "With spin–orbit coupling a gap in r²SCAN+rVV10 is usually too narrow, so it needn't be nearer the real one than the gap without."], "values": {"filled_shells": {"Tl 6s": {"electrons_per_atom": 2.0, "centre_eV": -3.22, "lower_mark_eV": -5.2, "upper_mark_eV": -0.8}, "Tl 6p": {"electrons_per_atom": 0.7, "centre_eV": null, "lower_mark_eV": null, "upper_mark_eV": -1.7}, "Zn 3d": {"electrons_per_atom": 10.0, "centre_eV": -5.95, "lower_mark_eV": -6.1, "upper_mark_eV": -5.0}, "Sb 5s": {"electrons_per_atom": 2.0, "centre_eV": -7.16, "lower_mark_eV": -11.9, "upper_mark_eV": -0.2}, "Sb 5p": {"electrons_per_atom": 1.9, "centre_eV": null, "lower_mark_eV": null, "upper_mark_eV": -3.1}, "Cl 3p": {"electrons_per_atom": 5.5, "centre_eV": -2.57, "lower_mark_eV": -4.7, "upper_mark_eV": -1.2}}, "shares_within_0.3_eV_of_the_valence_band_top_percent": {"Cl 3p": 73, "Sb 5s": 21, "Tl 6s": 3, "Tl 6p": 1, "the rest": 1}, "shares_within_0.3_eV_of_the_conduction_band_bottom_percent": {"Sb 5p": 55, "Cl 3p": 20, "Tl 6p": 14, "the rest": 11}, "shares_of_the_highest_filled_state_percent": {"Cl 3p": 68, "Sb 5s": 19, "Tl 6s": 12, "the rest": 2}, "shares_of_the_lowest_empty_state_percent": {"Sb 5p": 52, "Tl 6p": 20, "Cl 3p": 16, "the rest": 12}}, "structure": {"cell": {"a": 6.657, "c": 6.818}, "sites": [["Tl", "1a", 0, 0, 0], ["Zn", "1d", "1/3", "2/3", 0.5], ["Sb", "1f", "2/3", "1/3", 0.5], ["Cl", "6l", 0.0225, 0.3821, 0.2858]], "relaxed_in": "r²SCAN+rVV10", "starting_structure": "a calculated one from the Alexandria database"}, "ground_state": {"method": "r²SCAN+rVV10", "program": "our DFT code", "energy_above_hull_meV_per_atom": 61, "magnetic_order": "none"}, "notes_on_the_results": {"notes": ["Part of Tl 6p lies far down, among the s bands, which pull its lower mark down to −15.1 eV, and can pull its centre too, which comes out at −5.77 eV, so neither is given as a value.", "Part of Sb 5p lies far down, among the s bands, which pull its lower mark down to −15.0 eV, and can pull its centre too, which comes out at −5.41 eV, so neither is given as a value."]}, "run_times": {"this_property": ["Our DFT code, r²SCAN+rVV10 single point with density of states (9 atoms, 100 k-points, 800-point k-mesh for the density of states): 33 s on 16 vCPUs (Intel Xeon)."]}}